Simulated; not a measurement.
{"formula": "Cd2SnSiP4", "space_group": "I-4", "property": "phonon spectrum", "method": {"name": "harmonic phonons by finite displacements in r²SCAN", "program": "The DFT code for the forces and phonopy 4.13 for the interpolation, with our own scripts for the force constants and sums", "known_error": "In our tests of r²SCAN on insulators without moments, the highest optical frequency at Γ, without any longitudinal shift, was typically 1.3% from the measured one (91 crystals) and the entropy at 298 K 1.2% (62), with nine in ten within about 6 and 4%, but one soft polar mode was 30% too low."}, "notes": ["The force constants are from frozen waves at 4 distinct wavevectors, on a superlattice that is at least 11 Å across.", "The LO–TO splitting is from Born charges and ε∞ found by perturbation theory with r²SCAN.", "The optical frequencies at Γ are without the shift of the longitudinal modes.", "The sums over the modes are given whether or not the crystal survives to each temperature, and leave out anharmonicity and thermal expansion.", "An instability between the calculated wavevectors could be missed, as could a weak one to a uniform strain.", "The Debye temperature is that of a Debye spectrum with the same mean frequency, and can lie far from the usual one, which rests on the sound waves.", "The dispersion's lines are in the reciprocal axes of the conventional cell, and run from Γ up to the wave that doubles the primitive cell. A point with * is interpolated, which is least sure for the lowest branches, and can make a real mode imaginary. At ζ = 0 the longitudinal modes have their shift for that direction.", "Wavevectors q are in the reciprocal axes of the conventional cell.", "The values leave out spin–orbit coupling.", "The remaining notes are on the crystal's structure and ground state.", "The gap in r²SCAN is typically 20 to 30% too narrow, by our tests."], "structure": {"cell": {"a": 5.81, "c": 11.054}, "sites": [["Cd", "2a", 0, 0, 0], ["Cd", "2c", 0, 0.5, 0.25], ["Sn", "2b", 0, 0, 0.5], ["Si", "2d", 0, 0.5, 0.75], ["P", "8g", 0.2231, 0.2709, 0.6338]], "relaxed_in": "r²SCAN", "starting_structure": "a calculated one, made by putting other elements into a structure from the Materials Project or the Crystallography Open Database and relaxing it with the learned potential PET-OMat"}, "values": {"has_imaginary_modes": false, "highest_frequency_cm-1": 472, "optical_frequencies_at_gamma_cm-1": [64, 64, 80, 90, 112, 112, 197, 197, 236, 279, 279, 288, 293, 304, 330, 330, 352, 359, 451, 455, 455], "highest_longitudinal_frequency_at_gamma_cm-1": 472, "frequencies_at_zone_boundary_cm-1": {"q = (1/2, 1/2, 0)": [53, 53, 59, 62, 64, 78, 102, 103, 137, 192, 217, 228, 271, 274, 279, 290, 312, 330, 335, 348, 372, 457, 457, 467], "q = (0, 0, 1)": [54, 54, 64, 64, 66, 73, 97, 97, 124, 200, 215, 215, 272, 272, 286, 295, 327, 333, 333, 333, 373, 463, 463, 465], "q = (1/2, 0, 1/2)": [58, 61, 67, 75, 77, 92, 103, 105, 126, 188, 203, 220, 262, 272, 287, 297, 311, 330, 343, 348, 366, 444, 466, 469]}, "dispersion_cm-1": {"(ζ, 0, 0)": {"ζ = 0": [0, 0, 0, 64, 64, 80, 90, 112, 113, 197, 206, 236, 279, 281, 288, 293, 304, 330, 339, 352, 359, 451, 455, 472], "ζ = 1/4*": [39, 42, 64, 66, 69, 82, 90, 111, 113, 197, 200, 232, 269, 276, 289, 297, 305, 329, 341, 351, 361, 447, 459, 471], "ζ = 1/2*": [56, 64, 66, 69, 85, 94, 98, 107, 123, 190, 201, 221, 262, 271, 288, 297, 311, 330, 343, 348, 366, 444, 466, 469], "ζ = 3/4*": [58, 62, 64, 69, 75, 80, 96, 103, 129, 200, 209, 211, 265, 271, 290, 293, 320, 329, 337, 343, 371, 453, 466, 468], "ζ = 1": [54, 54, 64, 64, 66, 73, 97, 97, 124, 200, 215, 215, 272, 272, 286, 295, 327, 333, 333, 333, 373, 463, 463, 465]}, "(ζ, ζ, 0)": {"ζ = 0": [0, 0, 0, 64, 64, 80, 90, 112, 113, 197, 206, 236, 279, 281, 288, 293, 304, 330, 339, 352, 359, 451, 455, 472], "ζ = 1/8*": [27, 32, 49, 63, 68, 80, 89, 109, 116, 199, 201, 234, 273, 278, 288, 297, 304, 329, 341, 352, 360, 449, 456, 471], "ζ = 1/4*": [48, 56, 59, 67, 80, 86, 93, 98, 121, 189, 207, 231, 268, 275, 284, 300, 306, 327, 345, 349, 364, 449, 461, 468], "ζ = 3/8*": [55, 58, 60, 64, 72, 82, 96, 105, 131, 189, 213, 229, 269, 274, 281, 295, 310, 327, 341, 348, 369, 452, 462, 465], "ζ = 1/2": [53, 53, 59, 62, 64, 78, 102, 103, 137, 192, 217, 228, 271, 274, 279, 290, 312, 330, 335, 348, 372, 457, 457, 467]}, "(0, 0, ζ)": {"ζ = 0": [0, 0, 0, 64, 64, 80, 91, 112, 112, 197, 197, 245, 279, 279, 288, 302, 304, 330, 330, 353, 359, 455, 455, 467], "ζ = 1/4*": [19, 19, 36, 64, 64, 78, 91, 110, 110, 201, 201, 240, 278, 278, 288, 300, 307, 330, 330, 351, 362, 456, 456, 467], "ζ = 1/2*": [37, 37, 63, 64, 64, 74, 96, 104, 104, 207, 207, 226, 275, 275, 287, 298, 312, 331, 331, 346, 367, 459, 459, 466], "ζ = 3/4*": [50, 50, 64, 64, 68, 73, 100, 100, 113, 209, 213, 213, 273, 273, 286, 296, 320, 333, 333, 340, 372, 462, 462, 465], "ζ = 1": [54, 54, 64, 64, 66, 73, 97, 97, 124, 200, 215, 215, 272, 272, 286, 295, 327, 333, 333, 333, 373, 463, 463, 465]}}, "density_of_states": {"bin_width_cm-1": 25, "percent_of_modes": [0, 2, 17, 9, 7, 2, 0, 3, 7, 2, 8, 9, 4, 12, 5, 0, 0, 2, 10]}, "mean_frequency_cm-1": 231, "mean_frequency_by_element_cm-1": {"Cd": 99, "Sn": 136, "Si": 345, "P": 292}, "debye_temperature_of_the_mean_frequency_K": 443, "widest_gap_cm-1": 71, "branch_groups": [{"branches": 9, "range_cm-1": [0, 140], "kinetic_energy_percent": {"Cd": 58, "Sn": 26, "P": 14}}, {"branches": 3, "range_cm-1": [188, 245], "kinetic_energy_percent": {"P": 48, "Si": 30, "Cd": 13}}, {"branches": 8, "range_cm-1": [261, 353], "kinetic_energy_percent": {"P": 89}}, {"branches": 1, "range_cm-1": [359, 373], "kinetic_energy_percent": {"P": 95}}, {"branches": 3, "range_cm-1": [444, 472], "kinetic_energy_percent": {"Si": 57, "P": 43}}], "zero_point_energy_meV_per_atom": 43.0, "vibrational_free_energy_meV_per_atom": {"50 K": 42, "100 K": 39, "200 K": 22, "298 K": -4, "600 K": -125, "1000 K": -343}, "vibrational_entropy_J_per_K_mol_atoms": {"50 K": 4.0, "100 K": 10.3, "200 K": 21.3, "298 K": 29.6, "600 K": 45.8, "1000 K": 58.3}, "isochoric_heat_capacity_J_per_K_mol_atoms": {"50 K": 6.5, "100 K": 12.3, "200 K": 19.2, "298 K": 21.9, "600 K": 24.1, "1000 K": 24.6}, "isochoric_specific_heat_at_298_K_J_per_g_K": 0.354, "mean_on_site_force_constant_N_per_m": {"Cd": 93, "Sn": 186, "Si": 229, "P": 174}, "rms_displacement_along_one_axis_at_298_K_Å": {"Cd": 0.113, "Sn": 0.09, "Si": 0.085, "P": 0.092}, "rms_displacement_along_one_axis_at_0_K_Å": {"Cd": 0.044, "Sn": 0.038, "Si": 0.049, "P": 0.049}, "rms_displacement_by_axis_at_298_K_Å": {"Cd": {"c": 0.117, "perpendicular to c": 0.112}, "Sn": {"c": 0.088, "perpendicular to c": 0.091}, "Si": {"c": 0.084, "perpendicular to c": 0.086}, "P": {"c": 0.095, "perpendicular to c": 0.091}}}, "ground_state": {"method": "r²SCAN", "program": "dft", "energy_above_hull_meV_per_atom": 4, "magnetic_order": "none"}, "notes_on_the_results": {"notes": ["The zone's boundary is listed only where a wave doubles the cell. The softest mode there has 71% of its kinetic energy on Cd, 15% on P and 14% on Sn. Cd moves furthest."]}, "run_times": {"this_property": ["r²SCAN single point, 15 runs (8 atoms, 128 k-points): 13 to 21 s each on 4 vCPUs (AMD EPYC), summing to 4.5 min.", "r²SCAN single point, 44 runs (16 atoms, 64 k-points): 10 to 27 s each on 16 vCPUs, summing to 9.9 min.", "r²SCAN DFPT permittivity and Born charges with their ground state (8 atoms, 75 k-points, 7×7×7 k-mesh for the density and further k-points of its own for the field's response): 35 s on 16 vCPUs (AMD EPYC).", "phonopy, phonon spectrum and thermal properties from given force constants (8 atoms): 2 s on 4 vCPUs (AMD EPYC).", "phonopy, phonon density of states from given force constants (8 atoms): 2 s on 4 vCPUs (AMD EPYC).", "phonopy, phonon dispersion from given force constants (8 atoms): 1 s on 4 vCPUs (AMD EPYC).", "Together these used 3.1 vCPU-hours."]}}